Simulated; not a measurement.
{"formula": "YPt3", "space_group": "Pm-3m", "property": "relaxed structure and ground state", "method": {"name": "PBEsol", "program": "dft", "in_general": "The crystal is relaxed with density functional theory in a plane-wave PAW code, using PBEsol, a GGA functional, with spin. DFT starts from a learned potential's guess (PET-MAD or PET-OMat) where that lies near the starting structure, and from the starting structure too where the guess goes far. A few collinear magnetic orders are tried wherever a moment survives, and the relaxation keeps the starting symmetry unless such an order lowers it. All this is at 0 K, for perfectly ordered crystals, without zero-point energy, spin–orbit coupling, a Hubbard U or long-range dispersion forces."}, "values": {"volume_Å3_per_atom": 16.76, "density_g_per_cm3": 16.7, "formation_energy_eV_per_atom": -0.991, "band_gap_eV": 0.0, "magnetic_order": "none"}, "structure": {"cell": {"a": 4.063}, "sites": [["Y", "1a", 0, 0, 0], ["Pt", "3c", 0, 0.5, 0.5]], "relaxed_in": "PBEsol", "starting_structure": "a measured one from the Crystallography Open Database", "before_relaxation": {"space_group": "Pm-3m", "cell": {"a": 4.069}, "sites": [["Y", "1a", 0, 0, 0], ["Pt", "3c", 0, 0.5, 0.5]]}}, "measured": ["Measured at an unlisted temperature: a = 4.069 Å (Erdmann and Keller, Journal of Solid State Chemistry 7, 40, 1973; COD 1537937). The relaxed volume is 0.4% smaller."], "notes_on_the_results": {"notes": ["Relaxed YPt₃: space group Pm-3m, 4 atoms in the primitive cell, 16.76 Å³ per atom, 16.70 g/cm³", "Neighbours: Y has 12 Pt at 2.87 Å [cuboctahedron]. Pt has 4 Y at 2.87 Å and 8 Pt at 2.87 Å [cuboctahedron].", "Formation energy: −0.991 eV per atom, from hcp Y (space group P6_3/mmc) and fcc Pt (space group Fm-3m).", "Magnetism: no moments. No lower state came from starting with parallel spins.", "Band gap (PBEsol): none, so it is a metal. The density of states at the Fermi level, averaged over about 0.1 eV, is 0.77 per eV per atom."]}, "run_times": {"this_calculation": ["PBEsol single point, 4 runs (4 atoms): from 3 s (128 k-points, spin-polarised) to 6 s (500 k-points, spin-polarised, light settings) on 4 vCPUs (AMD EPYC), summing to 18 s.", "PBEsol relaxation, 2 runs (4 atoms): 7 s (9×9×9 k-mesh, 5 steps) and 18 s (3,456 k-points, 4 steps) on 4 vCPUs (AMD EPYC).", "PBEsol single point with band energies (4 atoms, 686 k-points, bands at 140 k-points): 9 s on 4 vCPUs (AMD EPYC).", "Together these used 3.5 vCPU-minutes."]}}